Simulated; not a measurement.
{"step": "chd* → cyclo[CH2CHCHCHCHCH]* + H*", "covered_by": "(MeCp)*, 3 in the cell, or 1.9 a nm²", "abbreviations": {"MeCp": "methylcyclopentadienyl, C6H7", "chd": "1,3-cyclohexadiene, C6H8"}, "face": "Ir(111)", "about": "Part of a network of reactions for the thermal atomic layer deposition of Ir on itself. The slab was cut from the crystal at rev-vdW-DF2's lattice (a = 3.859 Å), and is 11.1 Å thick, with its lowest 67% of atoms held. In rev-vdW-DF2's tests of this slab with Cl, CO and an adatom, a finer k-mesh than the energies' moved an energy of adsorption by up to 0.02 eV (1.0%), a wider cell (where the site was the same) by 0.05 eV (2.3%), and more held layers by 0.06 eV (2.9%), where the percentages are of those energies' mean size.", "method": "Plane-wave PAW DFT in our DFT code. rev-vdW-DF2 made the structures and vibrations, from starts that learned potentials proposed, and r²SCAN+rVV10, optB88-vdW and RPBE are single points on those structures. optB88-vdW is close kin to rev-vdW-DF2, so their agreement shows little. RPBE has no dispersion, so it binds large fragments too weakly, to the slab and to each other. A star marks what is adsorbed. Energies are electronic, with no zero-point energy unless they say so. PET-MAD ran with D3 dispersion. The slab is Ir150, with its lowest 100 atoms held, in a cell of 1.61 nm² by 27.5 Å, with a dipole correction. Its k-mesh is 2×2 shifted for structures and 3×3 shifted for energies, which are extrapolated from a Gaussian smearing of 0.2 eV. Each energy had a search for lower electronic states. rev-vdW-DF2's also tested for a magnet, and the other methods have spin only where it found one. In a bond or a structure the slab's atoms are marked (s) and the layer's (l), and z is from the slab's highest atom under the layer alone. Atoms count as bonded within 1.22 times the sum of their covalent radii plus 0.1 Å, and hollows of different stacking aren't told apart. Wavenumbers are with the slab held still, so by the reduced mass the stretch of a bond to one of its atoms is too low, by up to about half where that atom is much the lighter. The layer is held still too, so the stretch of a heavy atom's bond to one of its light atoms can be several times too low. The layer's copies are spectators, and whatever the equation names is added to them. Every structure has that same count, which stay whole on the slab but are arranged anew, and its energy is taken against the layer alone, as its own search arranged it, which needn't be the lowest way. What is added can squeeze the spectators into the rest of a small cell, which can cost more than on a wide face at this coverage. Only a metal atom that is added, bare or in a complex, may bond to spectators, and not if one of its ligands is their like. Any other bond to one counts as another species, and so as another step. Whether such a layer would form, or last at a process's temperature, isn't tested here. Each reactant and product is at its lowest found, in a cell of its own with the whole layer.", "the_layer_alone_in_rev-vdW-DF2": {"copies_by_their_bonds": {"C to 1 Ir (×5)": 3}}, "search": "The learned potential PET-MAD began 18 scans and 40 guesses with the bonds half made, tried tops in 64 further arrangements of the spectators, and refined the lowest. DFT tried 3 of its lowest paths, and a lower one may exist. Moves between sites, of the spectators too, are taken to be faster than the step.", "known_errors": ["Against 15 barriers of small molecules on Ru, Rh, Ir and NiAl, derived from measurements (three are those of functionals that match molecular beams, one of them RPBE), the mean absolute error was 0.41 eV (46% of the mean size) in rev-vdW-DF2, 0.50 (55%) in r²SCAN+rVV10, 0.35 (39%) in optB88-vdW and 0.16 (18%) in RPBE. On average rev-vdW-DF2 put the 7 from the gas 0.56 eV (77%) too low, the 5 splittings on the surface 0.29 eV (31%) too low and the 3 recombinations 0.28 eV (22%) too high. In rev-vdW-DF2, 29 differences between them of over 0.2 eV (0.87 on average) were 58% off, and 86% had the right sign. So rev-vdW-DF2 missed our pass mark (0.2 eV and 25%, with differences under 50% off and 85% right in sign). RPBE met it. Trends between faces are barely tested. No measured case had a halogen, a precursor or a large ligand, or was on Mo or a silicide.", "That check is of clean faces. Among spectators only two values were checked, water's binding among O on Ru and CO's barrier to burning among O on Rh (with 0.44 of a layer, against the measured 0.5), and the mean absolute error was 0.18 eV (20% of the mean size) in rev-vdW-DF2, 0.33 (37%) in r²SCAN+rVV10, 0.18 (21%) in optB88-vdW and 0.27 (30%) in RPBE. These are too few for a pass.", "A lower arrangement may exist. A fragment that is no step's reactant has seldom had such a start.", "Of 161 random states and tops on covered faces, a search twice as long from another seed found one lower by over 0.1 eV for 29 (18%), by 1.12 eV at most, and only a higher one for 25. It found one for 1 of the 2 that had none.", "In 14 random cases with no spin in the narrower cells, VASP's r²SCAN+rVV10 gave the saddles' heights over their two ends within 0.008 eV of this program's on average (1.0% of their mean size), and 0.04 eV at worst."], "outcome": "The top is a saddle that was converged on DFT's forces, with a negative curvature along its mode. DFT relaxations from its two sides gave the structures before and after it. Those could stop at 0.05 eV/Å, so either may be a shelf and no true minimum.", "top_above_the_reactants_eV": {"covered": {"rev-vdW-DF2": 0.64, "r²SCAN+rVV10": 0.62, "optB88-vdW": 0.75, "RPBE": 0.81, "range": "0.19 eV, 27% of their mean size (0.13 eV without RPBE)"}, "clean": {"rev-vdW-DF2": 0.44, "r²SCAN+rVV10": 0.4, "optB88-vdW": 0.53, "RPBE": 0.56}}, "top_above_the_free_molecule_eV": {"covered": {"rev-vdW-DF2": -1.53, "r²SCAN+rVV10": -1.96, "optB88-vdW": -1.37, "RPBE": 0.71, "range": "2.67 eV, 192% of their mean size (0.59 eV without RPBE)", "signs": "differ, but only by RPBE's"}, "clean": {"rev-vdW-DF2": -2.09, "r²SCAN+rVV10": -2.56, "optB88-vdW": -1.85, "RPBE": -0.25}}, "rise_of_the_top_from_the_clean_face_eV": {"rev-vdW-DF2": 0.56, "r²SCAN+rVV10": 0.6, "optB88-vdW": 0.48, "RPBE": 0.95, "range": "0.47 eV, 73% of their mean size (0.12 eV without RPBE)", "signs": "agree"}, "rates": {"about": "By transition-state theory, at kT/h over the highest in free energy of the top and the two sides, with no tunnelling, diffusion or count of equivalent paths. Where two fragments meet, a constant is per site, and is to be multiplied by both coverages. The adsorbate's atoms vibrate harmonically on a rigid slab, with imaginary modes and those under 50 cm⁻¹ raised to that, which understates the entropy of what is loosely bound. They leave out the layer's own vibrations and the entropy of its arrangements. The products apart have no energy here, so no rise to them is counted.", "°C": [200, 300, 400], "forward": {"rev-vdW-DF2_zero_point_change_to_the_top_eV": -0.12, "rev-vdW-DF2_prefactor_over_the_top_at_300_°C_per_s": "7.8e+12", "log10_rate_constant_per_s": {"rev-vdW-DF2": [7.3, 8.3, 9.1], "r²SCAN+rVV10": [7.5, 8.5, 9.2], "optB88-vdW": [6.1, 7.4, 8.3], "RPBE": [5.5, 6.8, 7.8], "range": [2.0, 1.7, 1.4], "range_without_RPBE": [1.4, 1.1, 0.9]}}, "from_the_gas": {"about": "Of an ideal gas that is trapped at every collision, and then either leaves or takes this step, on 15 sites a nm². It assumes a free way to where the path begins, which may be a ready hole in the layer, so the real chance may be orders of magnitude lower.", "collisions_per_site_and_s_at_10_Pa": [9000.0, 8200.0, 7600.0], "log10_chance_per_collision_if_the_way_in_is_free": {"rev-vdW-DF2": [0.0, 0.0, 0.0], "r²SCAN+rVV10": [0.0, 0.0, 0.0], "optB88-vdW": [0.0, 0.0, 0.0], "RPBE": [-12.6, -11.3, -10.4], "range": [12.6, 11.3, 10.4], "range_without_RPBE": [0.0, 0.0, 0.0]}}}, "in_rev-vdW-DF2": {"apart": {"chd*": "C to 1 Ir (×4)", "H*": "H to 1 Ir"}, "along_the_path": {"before": {"eV_against_the_top_on_the_structures_mesh": -0.55, "parting_C10–H12_Å": 1.13, "bonded": "C to 1 Ir (×4)"}, "top": {"eV_against_the_top_on_the_structures_mesh": 0.0, "parting_C10–H12_Å": 1.5, "bonded": "C to 1 Ir (×5); H to 1 Ir"}, "after": {"eV_against_the_top_on_the_structures_mesh": -0.57, "parting_C10–H12_Å": 2.48, "bonded": "C to 1 Ir (×5); H to 3 Ir"}}, "at_the_top": {"bonds_to_the_slab_Å": {"C1–Ir(s)": [2.19], "C3–Ir(s)": [2.2], "C5–Ir(s)": [2.12], "C10–Ir(s)": [2.36], "H12–Ir(s)": [1.61], "C13–Ir(s)": [2.16]}, "own_bonds_Å": {"C1–C3": 1.47, "C3–C5": 1.51, "C5–C7": 1.53, "C7–C10": 1.52, "C1–C13": 1.44, "C10–C13": 1.5}, "bader_charge_e": -0.23, "bader_charges_e": {"C1": -0.08, "C3": -0.08, "C5": -0.08, "C7": 0.06, "C10": -0.05, "C13": -0.07}, "work_function_eV": {"the_layer_alone": 4.01, "with_it": 3.63}, "wavenumbers_cm-1": "708i 132 153 167 213 359 397 410 450 517 553 568 610 794 804 834 845 887 901 921 973 1004 1046 1059 1116 1151 1166 1214 1276 1297 1308 1345 1376 1399 2158 2829 2913 2919 2938 2953 3012 3056", "to_the_nearest_spectators_Å": ["H2–H(l) 2.18", "H4–H(l) 2.22", "H6–H(l) 2.35"], "structure_Å": "C1 0.00 0.00 1.98; H2 0.08 1.04 2.30; C3 1.24 -0.79 1.92; H4 2.03 -0.43 2.61; C5 0.98 -2.27 1.91; H6 1.87 -2.83 2.25; C7 -0.25 -2.72 2.70; H8 -0.33 -3.82 2.66; H9 -0.12 -2.43 3.77; C10 -1.52 -2.05 2.21; H11 -2.36 -2.18 2.92; H12 -2.21 -3.16 1.47; C13 -1.31 -0.59 1.98; H14 -2.14 0.06 2.29; Ir(s) -0.76 -0.17 -0.06; Ir(s) 1.99 -0.25 -0.08; Ir(s) 0.72 -2.63 -0.16; Ir(s) -2.05 -2.58 -0.03; H(l) 0.99 2.95 2.84; H(l) 3.97 -1.49 2.37; H(l) 3.66 -4.33 2.49"}}, "notes": ["Some of the clean face's values are from a cell of another width."], "doubts": ["The barrier to getting through the layer from the gas has no estimate here, and may be what limits this step."], "run_times": ["a search for a fragment's layers with the learned potential PET-MAD (241 atoms): 2,875 s on 16 vCPUs (AMD EPYC).", "anneals by molecular dynamics, and relaxations with a learned potential, and not DFT (189 atoms): 151 s on one shared H100.", "relaxations with a learned potential, and not DFT (189 atoms): 2 s on one shared H100.", "rev-vdW-DF2 relaxation of a slab in our DFT code, 4 runs (189 atoms): 233 to 504 s each on 16 vCPUs (AMD EPYC).", "a run of our DFT code that needed more memory, 2 runs (189 atoms): 253 to 425 s each on 16 vCPUs (AMD EPYC).", "rev-vdW-DF2 single point on a slab in our DFT code, with a search for lower electronic states, 3 runs (189 to 203 atoms): 672 to 916 s each on 32 vCPUs (AMD EPYC).", "a search for a fragment's poses with the learned potential PET-MAD (164 atoms): 1,058 s on 16 vCPUs (AMD EPYC).", "a search for a step's saddles with the learned potential PET-MAD, 2 runs (164 to 203 atoms): 1,349 to 2,594 s each on 16 vCPUs (Intel Xeon).", "a search for a fragment's poses among spectators with the learned potential PET-MAD (203 atoms): 792 s on 16 vCPUs (Intel Xeon).", "rev-vdW-DF2 search for a saddle and its ends in our DFT code, with the learned potential PET-MAD choosing the steps (203 atoms): 2,240 s on 16 vCPUs (AMD EPYC).", "r²SCAN+rVV10 single point on a slab in our DFT code, with a search for lower electronic states (189 atoms): 792 s on 16 vCPUs (AMD EPYC).", "optB88-vdW single point on a slab in our DFT code, with a search for lower electronic states (189 atoms): 238 s on 16 vCPUs (AMD EPYC).", "RPBE single point on a slab in our DFT code, with a search for lower electronic states (189 atoms): 256 s on 16 vCPUs (AMD EPYC).", "rev-vdW-DF2 single point on a slab in our DFT code, with a search for lower electronic states (189 atoms): 169 s on 16 vCPUs (AMD EPYC).", "r²SCAN+rVV10 single point on a slab in our DFT code, with a search for lower electronic states (203 atoms): 378 s on 32 vCPUs (AMD EPYC).", "optB88-vdW single point on a slab in our DFT code, with a search for lower electronic states (203 atoms): 164 s on 32 vCPUs (Intel Xeon).", "RPBE single point on a slab in our DFT code, with a search for lower electronic states (203 atoms): 127 s on 32 vCPUs (AMD EPYC).", "rev-vdW-DF2 force constants of an adsorbate by finite differences in our DFT code, 3 runs (203 atoms): 1,035 to 1,437 s each on 16 vCPUs (AMD EPYC)."]}